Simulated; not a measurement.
{"formula": "FeZn2Al", "space_group": "I4/mmm", "property": "electric field gradients and quadrupole couplings", "method": {"name": "r²SCAN", "program": "dft", "known_error": "In our tests on 74 crystals, none a known magnet or with a U, 83 quadrupole couplings lay typically 10% from the measured ones, but small ones can be far off, and in four salts with nearly degenerate d orbitals Fe's Mössbauer splittings were mostly 1.6 to 3 times too large."}, "notes": ["The gradients are for atoms at rest. Vzz is the tensor's principal value of largest size. A coupling is the size of eQVzz/h, for the isotope's tabulated quadrupole moment Q (Stone, IAEA, INDC(NDS)-0833, 2021).", "The gradients are those of the magnetic state, whose order, uneven filling of the orbitals or slight distortion can give a site a gradient or an asymmetry that the structure's symmetry forbids. Where it makes a site's atoms differ, the largest is given. An NQR line leaves out the hyperfine field of that order, which would split it.", "The remaining notes are on the crystal's structure and ground state.", "r²SCAN puts the magnetic metals Cr, Fe and Co too low in energy beside many of their compounds, so one that has been made can seem unstable, most of all where that element is among its competing phases.", "r²SCAN can give a metal moments that are too large, or that the real one lacks, and can choose the wrong order."], "caution": "Some of these results are doubtful; see the notes after them.", "values": {"sites": {"Fe": {"Vzz_1e21_V_per_m2": -1.54, "asymmetry": 0.0}, "Zn": {"Vzz_1e21_V_per_m2": -1.93, "asymmetry": 0.0, "isotope": "67Zn", "quadrupole_coupling_size_MHz": 5.7, "highest_NQR_line_MHz": 1.71}, "Al": {"Vzz_1e21_V_per_m2": 2.54, "asymmetry": 0.0, "Vzz_axis": "along c", "isotope": "27Al", "quadrupole_coupling_size_MHz": 9.01, "highest_NQR_line_MHz": 2.7}}}, "structure": {"cell": {"a": 3.64, "c": 7.907}, "sites": [["Fe", "2a", 0, 0, 0], ["Zn", "4d", 0, 0.5, 0.25], ["Al", "2b", 0, 0, 0.5]], "relaxed_in": "r²SCAN", "starting_structure": "a calculated one from the Alexandria database"}, "ground_state": {"method": "r²SCAN", "program": "dft", "energy_above_hull_meV_per_atom": 40, "magnetic_order": "antiferromagnetic"}, "notes_on_the_results": {"notes": ["By Löwdin's projections, Al's p orbital along the axis of Vzz holds 1.01 electrons, and the two across it 1.02 each on average. These counts move charge from anions to cations, so they compare only between sites with like neighbours, and to about 0.03 electron. In our tests an imbalance of under 0.2 electron followed the gradient poorly.", "At Fe and Zn, a coarser mesh of k-points may change the gradient by up to a quarter, or by 0.04 × 10²¹ V/m² where it is small."]}, "run_times": {"this_property": ["r²SCAN single point with electric field gradients, 2 runs (8 atoms, spin-polarised): 26 s (1,800 k-points) and 68 s (3,584 k-points) on 16 vCPUs.", "r²SCAN single point (8 atoms, 800 k-points, spin-polarised): 42 s on 4 vCPUs (AMD EPYC).", "Together these used 28 vCPU-minutes."]}}